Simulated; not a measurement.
{"formula": "V2Fe3Zn", "space_group": "P4/mmm", "property": "magnetocrystalline anisotropy and orbital moments", "method": {"name": "r²SCAN with spin–orbit coupling, in the projected form, by second variation, summed by tetrahedra", "program": "dft", "known_error": "On 20 ferromagnetic metals in our tests, given their measured structures and orders, it had the measured easy direction for 16 and the anisotropy constant within a factor of two for 10, but another order can reverse its sign. r²SCAN has no unique form for spins that can tilt. On 60 random magnets with small cells, in the DFT code but with smearing, older PAW data and coarser k-meshes, the spin–orbit part in its multicollinear form, which we trust less, differed from the projected form's by a median of 21%, and had the other sign for 6. In the projected form, second variation came within 10% of self-consistent runs for 56 of the 58 of those that had both."}, "notes": ["The anisotropy is for 0 K, and includes the dipolar energy. We haven't tested the orbital moments against measurements.", "The remaining notes are on the crystal's structure and ground state.", "r²SCAN puts the magnetic metals Cr, Fe and Co too low in energy beside many of their compounds, so one that has been made can seem unstable, most of all where that element is among its competing phases.", "r²SCAN can give a metal moments that are too large, or that the real one lacks, and can choose the wrong order."], "values": {"anisotropy_constant_MJ_per_m3": -0.49, "anisotropy_energy_meV_per_magnetic_atom": -0.045, "easy_plane_at_right_angles_to": "c", "direction_is_clear_of_the_k_point_error": true, "orbital_moments_μB": {"spins along c": {"V": -0.02, "Fe1": 0.051, "Fe2": 0.053}, "spins along a": {"V": -0.024, "Fe1": 0.056, "Fe2": 0.06}}}, "structure": {"cell": {"a": 2.98, "c": 8.419}, "sites": [["V", "2g", 0, 0, 0.1729], ["Fe", "1c", 0.5, 0.5, 0], ["Fe", "2h", 0.5, 0.5, 0.3274], ["Zn", "1b", 0, 0, 0.5]], "relaxed_in": "r²SCAN", "starting_structure": "a calculated one from the Alexandria database"}, "ground_state": {"method": "r²SCAN", "program": "dft", "energy_above_hull_meV_per_atom": 113, "magnetic_order": "antiferromagnetic"}, "notes_on_the_results": {"notes": ["In the calculated order, spins are opposed in all of the Fe2–V pairs at 2.48 Å and in all of the Fe1–V pairs at 2.56 Å. An element's sites are numbered as they come in the structure. The real crystal's pattern can be another.", "Spin–orbit coupling is added to the collinear state by second variation. In r²SCAN the spin moments within atomic spheres are V ±1.36, Fe1 ±2.42, Fe2 ±2.25 μB. The magnetic atoms are taken to be those of V, Fe1 and Fe2.", "The spins lie in the plane at right angles to c. Along c they cost 0.045 meV per magnetic atom more, so K = −0.49 MJ/m³, to within about 0.01 from the k-points and how they are summed.", "In meV per magnetic atom, the energy along a less that along c is made of −0.041 from spin–orbit coupling in second variation with smearing, +0.002 from removing the smearing and −0.007 from the dipolar fields between the atoms (without a sample's shape). Half the change in each element's spin–orbit energy is V +0.001, Fe −0.041, Zn +0.000. That splits what two elements cause together equally between them, and would add up to the first part if second order were exact.", "Orbital moments are means over a site's atoms, projected on orthogonalised (Löwdin) atomic orbitals, in second variation, and positive where parallel to the atom's spin.", "The dipolar part is summed over the spin density of the run without spin–orbit coupling. It leaves out each atom's field on itself, taking an atom to be all the points that lie nearest to it. With touching spheres as the atoms, it would be −0.0055 meV per magnetic atom, in place of −0.0067.", "In its projected form, r²SCAN sees the spin density only along the direction that is being tested, so a tilt of the spins away from that direction has no exchange field.", "The finest k-mesh has 4,056 points. The directions' energies are summed on it by tetrahedra, which have no smearing but converge more slowly with the k-mesh. The density, the spin and orbital moments and the elements' shares have a Gaussian smearing of 0.1 eV. The PAW data and the cutoff, of 561 eV, are the defaults of the DFT code."]}, "run_times": {"this_property": ["r²SCAN single point (12 atoms, 507 k-points, spin-polarised): 44 s on 4 vCPUs (Intel Xeon).", "NumPy and SciPy, dipolar sum over the spin density: 5 s on 4 vCPUs (Intel Xeon).", "r²SCAN single point with force-theorem magnetic anisotropy, continued from the converged state (12 atoms, 507 k-points, 4,056-point k-mesh for the non-self-consistent bands, spin-polarised): 10 min on 4 vCPUs (Intel Xeon).", "Together these used 44 vCPU-minutes."]}}